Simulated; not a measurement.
{"formula": "La2ZnAl3", "space_group": "Fmmm", "property": "relaxed structure and formation energy", "method": {"name": "r²SCAN", "program": "dft", "known_error": "On alloys and other crystals with few anions or none in our tests, it missed measured formation enthalpies by 0.05 eV per atom and volumes by 1.5% on average. Its competing phases and elements may have used any of our builds. Put on one zero, their energies agreed within 0.13 meV per atom in nine of ten, but about one magnetic run in fifty ended in another state."}, "notes": ["A learned potential took the relaxation's first steps, and DFT finished it. No distortion of lower symmetry was looked for, except any that an order of spins or orbitals brings, so the crystal may be unstable against one.", "The hull is built from a list of measured and predicted phases of these elements, in the same method. Most of those were relaxed by a learned potential and then loosely by DFT, which in a few left the potential's cell as it was.", "The states at the Fermi level are averaged over about 0.1 eV.", "A label such as La1 counts that element's sites, in the structure's order.", "The formation energy is relative to double hcp La, hcp Zn and fcc Al."], "structure": {"cell": {"a": 8.034, "b": 9.193, "c": 15.891}, "sites": [["La", "8f", 0.25, 0.25, 0.25], ["La", "8g", 0.2458, 0, 0], ["Zn", "8i", 0, 0, 0.1673], ["Al", "8i", 0, 0, 0.3326], ["Al", "16m", 0, 0.2492, 0.4161]], "relaxed_in": "r²SCAN", "before_relaxation": {"source": "a calculated one from the Alexandria database", "space_group": "Fmmm", "cell": {"a": 7.901, "b": 9.241, "c": 15.973}, "sites": [["La", "8f", 0.25, 0.25, 0.25], ["La", "8g", 0.2459, 0, 0], ["Zn", "8i", 0, 0, 0.1672], ["Al", "8i", 0, 0, 0.333], ["Al", "16m", 0, 0.2491, 0.4161]]}}, "values": {"formation_energy_eV_per_atom": -0.474, "energy_above_hull_meV_per_atom": 37, "cohesive_energy_eV_per_atom": 3.83, "band_gap_eV": 0.0, "states_at_fermi_level_per_eV_per_atom": 0.63, "unenhanced_sommerfeld_coefficient_mJ_per_K2_per_mol_of_atoms": 1.48, "density_g_per_cm3": 4.8, "volume_Å3_per_atom": 24.45, "magnetic_order": "none", "dimensions_of_bonding": 3, "is_polar": false, "nearest_neighbours_Å": {"Zn–Al": 2.63, "Al–Al": 2.65, "La–Zn": 3.31, "La–Al": 3.32}, "neighbours": {"La1": "8 Al at 3.32 Å, 4 Zn at 3.32 Å and 2 La at 4.02 Å", "La2": "2 Zn at 3.31 Å, 10 Al (4 at 3.32 and 6 at 3.35 Å) and 1 La at 3.95 Å", "Zn": "3 Al (1 at 2.63 and 2 at 2.66 Å) and 6 La (2 at 3.31 and 4 at 3.32 Å)", "Al1": "1 Zn at 2.63 Å, 2 Al at 2.65 Å and 6 La (4 at 3.32 and 2 at 3.35 Å)", "Al2": "2 Al at 2.65 and 2.67 Å, 1 Zn at 2.66 Å and 6 La (4 at 3.32 and 2 at 3.35 Å)"}, "lowest_mixture_of_other_formulas": [{"formula": "LaAl2", "space_group": "Fd-3m", "share_of_atoms": 0.571, "formation_energy_eV_per_atom": -0.541, "structure_is_from": "the Materials Project"}, {"formula": "La6Zn7Al5", "space_group": "Cm", "share_of_atoms": 0.429, "formation_energy_eV_per_atom": -0.471, "structure_is_from": "our own calculations"}], "energy_above_that_mixture_meV_per_atom": 37}, "notes_on_the_results": {"notes": ["Another structure of this formula, one from Alexandria in space group P6_3/mmc, lies 2 meV per atom below the crystal, which counts as a tie, and its volume is about 10% smaller.", "No lower state came from starting with parallel or opposed spins."]}, "run_times": {"relaxation_and_ground_state": ["The learned potential PET-MAD, first guess at the structure, which DFT may not use (12 atoms): 8 s on 4 vCPUs (AMD EPYC).", "r²SCAN single point, 8 runs (12 atoms): from 9 s (144 k-points, light settings) to 32 s (128 k-points, spin-polarised, light settings) on 4 vCPUs (AMD EPYC), summing to 3.0 min.", "r²SCAN single point, 4 runs (spin-polarised, light settings): from 15 s (24 atoms, 64 k-points) to 26 s (24 atoms, 72 k-points) on 16 vCPUs (AMD EPYC), summing to 81 s.", "r²SCAN relaxation, 2 runs (12 atoms): 11 s (128 k-points, 6 steps) and 17 s (288 k-points, 5 steps) on 16 vCPUs (AMD EPYC).", "r²SCAN single point with band energies (12 atoms, 189 k-points, bands at 137 k-points): 16 s on 16 vCPUs (AMD EPYC).", "Together these used 46 vCPU-minutes."]}}